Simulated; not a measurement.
{"formula": "Cu3AsSe2S2", "space_group": "C2", "property": "optical response and colour of a metal", "method": {"name": "r²SCAN", "program": "dft", "known_error": "In our tests on 21 metals, its reflectance near 633 nm missed the measured one by 4 percentage points in the median, but by 19 to 28 in copper, TiN and AuAl₂, and in an earlier test by 38 in VN."}, "notes": ["The spectrum is that of independent particles, without local fields or spin–orbit coupling. The free electrons' damping isn't calculated, but taken as 0.1 eV. The transitions between bands are smeared by 0.1 eV, and their lifetimes, which would smooth peaks and dips, are left out.", "A reflectance is a flat surface's at normal incidence, and the colour is that of its mirror reflection in daylight. They and ε are means over polarisations. The film is free-standing and has that mean ε, and the sunlight is AM1.5G. The sphere is far smaller than the wavelength, and a value for a range is a mean over photon energy.", "r²SCAN puts the filled d bands of Cu too high, so any transitions from them begin too low, in a true metal by some tenths of an eV.", "The remaining notes are on the crystal's structure and ground state.", "r²SCAN puts Cu's and Ag's filled d levels too high, so such a compound's gap is typically 0.6 to 1.1 eV too narrow, and can close."], "values": {"unscreened_plasma_energy_of_free_electrons_eV": null, "polarisation_of_plasmon_and_onset": "none, as they are those of the mean ε", "lowest_plasmon_eV": null, "interband_onset_eV": null, "reflectance_percent": {"450 nm": 36, "550 nm": 31, "633 nm": 31, "650 nm": 31}, "permittivity_at_633_nm": {"ε1": 8.3, "ε2": 6.7}, "interband_ε2": {"0.5 eV": 24, "0.75 eV": 21, "1 eV": 12, "1.25 eV": 7.9, "1.5 eV": 5.8, "2 eV": 6.8, "3 eV": 9.6, "5 eV": 5.4}, "colour_CIELAB": {"L*": 63, "a*": 1, "b*": -5, "C*": 5}, "sunlight_absorbed_by_an_opaque_piece_percent": 66, "daylight_through_a_10_nm_film_percent": 48, "width_of_hyperbolic_range_eV": 0.0, "absorption_of_a_small_sphere_in_water_um2_per_um3": {"400 to 700 nm": 11, "700 to 1350 nm": 7.6}, "mean_interband_ε2_from_800_to_2500_nm": 14}, "structure": {"cell": {"a": 12.012, "b": 5.402, "c": 5.421, "beta": 116.32}, "sites": [["Cu", "2a", 0, 0, 0], ["Cu", "4c", 0.2502, 0.4807, 0.2779], ["As", "2b", 0, 0.4658, 0.5], ["Se", "4c", 0.1302, 0.7299, 0.8806], ["S", "4c", 0.1252, 0.2283, 0.3742]], "relaxed_in": "r²SCAN", "starting_structure": "a calculated one from the Open Quantum Materials Database"}, "ground_state": {"method": "r²SCAN", "program": "dft", "energy_above_hull_meV_per_atom": 24, "magnetic_order": "none"}, "notes_on_the_results": {"notes": ["In this method it is a semimetal, whose few free carriers depend on how the Fermi level is smeared. Their plasma energy comes out about 1.2 eV (1.3 nearly perpendicular to the ab plane, 1.2 along b and 1.1 at 5° from a), which is too rough to count as a value, and the plasmon gets none either.", "Up to 8 eV, the mean ε₂ of the transitions between bands has local peaks of 27 at 0.6 eV, 9.7 at 2.9 eV and 9.0 at 6.6 eV. It is already over 1 at 0.3 eV, the lowest energy that is looked at, so no onset is given.", "At 633 nm, depending on the polarisation, the reflectance runs from 29 to 35%, a contrast of 6 points.", "Between 0.5 and 5 eV, a small sphere of it in water absorbs with its most prominent peak at 1.40 eV, where its cross-section for each volume is 8.5 μm² per μm³ and ε is 3.4 + 7.6i for the polarisation that absorbs most. By 5 eV that cross-section has risen further, to 38. The sphere's plasmon needs ε₁ near −3.5 and a small ε₂.", "From 6.75 eV to 7.04 eV, ε₁ is negative for one polarisation and positive for another. But to count as hyperbolic it has to be larger in size than ε₂ in both, and no such range is 0.05 eV wide. Within that stretch it comes nearest at 6.97 eV, where ε is −0.63 + 7.9i at 54° from a and 0.71 + 9.1i at 28° from c."]}, "run_times": {"this_property": ["r²SCAN single point with independent-particle optics (8 atoms, 360 k-points, 46 empty bands): 73 min on 4 vCPUs (AMD EPYC)."]}}